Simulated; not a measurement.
{"formula": "BeSe", "space_group": "P4_2/mnm", "property": "band gap under pressure", "method": {"name": "r²SCAN, from cells of slightly less and more volume with the shape and atoms relaxed, at 0 K", "program": "dft", "known_error": "In our tests of r²SCAN on nine mostly stiff crystals without moments, the gap's dE/d ln V was on average 1.0 eV from the measured one and its dE/dP 7 meV per GPa, though a soft crystal's error per GPa can be many times that."}, "notes": ["The remaining notes are on the crystal's structure and ground state.", "The gap in r²SCAN is typically 20 to 30% too narrow, by our tests."], "structure": {"cell": {"a": 6.267, "c": 3.666}, "sites": [["Be", "4f", 0.1691, 0.1691, 0], ["Se", "4g", 0.191, 0.809, 0]], "relaxed_in": "r²SCAN", "starting_structure": "a calculated one from the Alexandria database"}, "values": {"gap_slope_with_pressure_meV_per_GPa": -43.5, "gap_slope_with_log_volume_eV": 3.16, "least_direct_gap_slope_with_log_volume_eV": 1.99, "hydrostatic_bulk_modulus_GPa": 72.8}, "measured": ["Measured on BeSe (zincblende, F-43m): bulk modulus 92 GPa.", "Measured on BeSe (zinc blende (B3), F-43m): bulk modulus 92.2 GPa (powder, 300 K).", "Measured on BeSe (F-43m): bulk modulus 92.2 GPa."], "ground_state": {"method": "r²SCAN", "program": "dft", "energy_above_hull_meV_per_atom": 62, "band_gap_eV": 3.33, "magnetic_order": "none"}, "notes_on_the_results": {"notes": ["With 2% less and more volume (steps of 0.02 in ln V), and the shape and atoms relaxed, the pressure changes by +1.51 and −1.40 GPa, which is a bulk modulus of 72.8 GPa. Each 1% of volume changes a by 0.37% and c by 0.25%.", "The r²SCAN gap changes by −64 meV when squeezed and by +62 meV when stretched, so dE/d ln V is 3.16 eV and dE/dP is −43.5 meV per GPa.", "The least direct gap changes by −41 meV when squeezed and by +39 meV when stretched, so its dE/d ln V is 1.99 eV and its dE/dP is −27.3 meV per GPa.", "The remaining notes are on the crystal's structure and ground state.", "The crystal lies 62 meV per atom above another structure of this formula, one from the Materials Project in space group F-43m."]}, "run_times": {"this_property": ["r²SCAN relaxation in a fixed cell, 5 runs (8 atoms, 250 k-points): from 9 s (1 step) to 16 s (4 steps) on 4 vCPUs (AMD EPYC), summing to 60 s.", "r²SCAN single point with band energies, 3 runs (8 atoms, 72 k-points, bands at 28 k-points): 6 to 7 s each on 4 vCPUs (AMD EPYC), summing to 20 s.", "Together these used 5.3 vCPU-minutes."]}}